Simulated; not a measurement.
{"formula": "PtGa2I4Cl4", "space_group": "C2/m", "property": "orbital make-up of the electronic states", "method": {"name": "r²SCAN+rVV10, with Löwdin's projections of the states", "program": "our DFT code", "known_error": "In our tests on 61 crystals, our DFT code and VASP agreed within 0.05 eV on a centre and 1 point on a share nine times in ten, but another choice of orbitals often changes a share by 10 to 60% of itself, and typically moves a centre by 0.1 eV, or by 0.3 for an early metal's d and 0.7 for a metal's p."}, "notes": ["Our DFT code projects the states on free atoms' orbitals, made orthogonal by Löwdin's method, and our own script averages over energy, so counts and shares are approximate.", "A shell's centre is the mean energy of the middle 80% of its filled states, over all its element's atoms, and its marks are the means around their 10% and 90% points. Its count includes its share of the bonds, so a formally empty shell has one too.", "The shares of the highest filled and the lowest empty state are means over any states that are degenerate with them. Those within 0.3 eV can differ, since a flatter band nearby can outweigh that state.", "The rest of the states lies in shells that aren't named, such as most elements' outer s, or in no orbital, as between the atoms. Most metals' empty p shells aren't projected on, so their neighbours' counts and shares take in part of that weight.", "These states are calculated without spin–orbit coupling, which would split I 5p and Pt 5d.", "The remaining notes are on the crystal's structure and ground state.", "With spin–orbit coupling a gap in r²SCAN+rVV10 is usually too narrow, so it needn't be nearer the real one than the gap without."], "caution": "The crystal's structure or ground state is in some doubt; see the notes after the results.", "structure": {"cell": {"a": 12.97, "b": 7.784, "c": 7.134, "beta": 91.24}, "sites": [["Pt", "2a", 0, 0, 0], ["Ga", "4i", 0.2142, 0, 0.3507], ["I", "8j", 0.1135, 0.2362, 0.1623], ["Cl", "4i", 0.1723, 0, 0.6419], ["Cl", "4i", 0.378, 0, 0.3174]], "relaxed_in": "r²SCAN+rVV10", "starting_structure": "a calculated one from the Open Quantum Materials Database"}, "values": {"filled_shells": {"Pt 5d": {"electrons_per_atom": 8.9, "centre_eV": -1.77, "lower_mark_eV": -4.4, "upper_mark_eV": -0.2}, "Ga 4s": {"electrons_per_atom": 1.0, "centre_eV": -7.92, "lower_mark_eV": -15.2, "upper_mark_eV": -4.7}, "Ga 4p": {"electrons_per_atom": 1.6, "centre_eV": null, "lower_mark_eV": null, "upper_mark_eV": -2.3}, "I 5p": {"electrons_per_atom": 5.0, "centre_eV": -2.42, "lower_mark_eV": -4.8, "upper_mark_eV": -0.6}, "Cl 3p": {"electrons_per_atom": 5.4, "centre_eV": -2.58, "lower_mark_eV": -4.7, "upper_mark_eV": -1.5}}, "shares_within_0.3_eV_of_the_valence_band_top_percent": {"I 5p": 52, "Pt 5d": 44, "Cl 3p": 3, "the rest": 1}, "shares_within_0.3_eV_of_the_conduction_band_bottom_percent": {"I 5p": 52, "Pt 5d": 37, "Cl 3p": 2, "Ga 4p": 2, "the rest": 6}, "shares_of_the_highest_filled_state_percent": {"I 5p": 56, "Pt 5d": 42, "Cl 3p": 1}, "shares_of_the_lowest_empty_state_percent": {"I 5p": 51, "Pt 5d": 38, "Cl 3p": 2, "Ga 4p": 2, "the rest": 7}}, "ground_state": {"method": "r²SCAN+rVV10", "program": "our DFT code", "energy_above_hull_meV_per_atom": 22, "magnetic_order": "none"}, "notes_on_the_results": {"notes": ["Part of Ga 4p lies far down, among the s bands, which pull its lower mark down to −15.0 eV, and can pull its centre too, which comes out at −6.81 eV, so neither is given as a value.", "Energies are from the valence-band top, and states are counted down to −12 eV, or −17 for Ga 4s, Ga 4p, I 5p and Cl 3p. A shell may have gaps between its marks, so its centre is a mean and needn't be a level. Weight in a distant band can pull a mark far out, and the centre too.", "The remaining notes are on the crystal's structure and ground state.", "In our tests on crystals of molecules, so narrow a gap in r²SCAN+rVV10 was typically 25 to 40% narrower than HSE06's."]}, "run_times": {"this_property": ["Our DFT code, r²SCAN+rVV10 single point with density of states (11 atoms, 4×4×4 k-mesh, 648-point k-mesh for the density of states): 51 s on 16 vCPUs (Intel Xeon)."]}}